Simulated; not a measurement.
{"formula": "Ag3FeF8", "space_group": "P1", "property": "dielectric response", "method": {"name": "PBEsol+U (U = 5 eV on Ag and 3.5 eV on Fe) perturbation theory, at 0 K, in its magnetic order", "program": "dft", "known_error": "In our tests of PBEsol on magnetic insulators, nearly all with a U, the electronic permittivity was typically 17% above the measured one (17 crystals, whose mean errors ran from 5 to 40%), and the static one typically 15% off, mostly too high, and at worst by about 43% (19, many measured at room temperature), but no tested crystal had a moment on a 4d or 5d metal."}, "notes": ["The indices and the reflectance, at normal incidence, hold well below the gap and above the vibrations, and the polarisability is by Clausius and Mossotti's relation. A single permittivity is a mean over directions, and the single index and the reflectance follow from the mean electronic permittivity. The principal indices are listed lowest first, and the birefringence is their spread.", "Tensors have x along a and y in the plane of a and b, and a Born tensor is that of the atom at its site's listed position, with a row for each direction of the field. An element's sites are numbered in the structure's order.", "The listed frequencies are harmonic, at Γ and transverse, with each degenerate set given once. Stability away from Γ wasn't calculated.", "The static permittivity is for a cell that keeps its shape, so it leaves out any part from a piezoelectric strain.", "The remaining notes are on the crystal's structure and ground state.", "r²SCAN+U can choose the wrong magnetic order, or give one to a crystal that really has none."], "caution": "Some of these results are doubtful; see the notes after them.", "values": {"static_permittivity": 6.2, "electronic_permittivity": 3.42, "ionic_permittivity": 2.79, "refractive_index": 1.85, "principal_refractive_indices": [1.648, 1.859, 2.019], "birefringence": 0.37, "reflectance_below_the_gap": 0.089, "electronic_polarisability_Å3_per_formula_unit": 21.9, "static_permittivity_tensor": [[4.85, -0.85, 0.03], [-0.85, 6.18, 0.08], [0.03, 0.08, 7.58]], "electronic_permittivity_tensor": [[3.09, -0.36, 0.17], [-0.36, 3.12, 0.09], [0.17, 0.09, 4.05]], "born_charges_e": [{"site": "Ag1", "mean": 1.99, "tensor": [[1.09, -0.42, 0.25], [-0.02, 2.4, 0.03], [0.34, 0.08, 2.49]]}, {"site": "Ag2", "mean": 1.4, "tensor": [[1.24, 0.38, 0.02], [0.44, 1.51, 0.05], [0.02, 0.16, 1.45]]}, {"site": "Ag3", "mean": 2.11, "tensor": [[2.03, -0.95, 0.04], [-1.13, 1.86, 0.04], [0.04, -0.06, 2.44]]}, {"site": "Fe", "mean": 3.25, "tensor": [[2.26, -0.58, 0.31], [0.04, 3.41, 0.05], [-0.11, -0.05, 4.08]]}, {"site": "F1", "mean": -1.16, "tensor": [[-0.82, 0.36, 0.56], [0.26, -1.47, -0.31], [0.63, -0.31, -1.18]]}, {"site": "F2", "mean": -0.98, "tensor": [[-0.78, 0.35, -0.53], [0.21, -1.3, 0.26], [-0.4, 0.4, -0.85]]}, {"site": "F3", "mean": -0.99, "tensor": [[-0.75, 0.12, -0.02], [0.11, -0.7, -0.03], [0.13, -0.06, -1.53]]}, {"site": "F4", "mean": -1.19, "tensor": [[-0.94, -0.08, -0.29], [-0.33, -1.04, -0.22], [-0.42, -0.23, -1.58]]}, {"site": "F5", "mean": -1.07, "tensor": [[-1.01, 0.16, -0.29], [0.18, -0.95, 0.14], [-0.23, 0.11, -1.25]]}, {"site": "F6", "mean": -1.03, "tensor": [[-0.71, 0.36, 0.51], [0.26, -1.43, -0.32], [0.5, -0.44, -0.94]]}, {"site": "F7", "mean": -1.15, "tensor": [[-0.85, 0.38, -0.56], [0.24, -1.47, 0.28], [-0.6, 0.33, -1.14]]}, {"site": "F8", "mean": -1.18, "tensor": [[-0.74, -0.08, 0.01], [-0.25, -0.81, 0.02], [0.1, 0.08, -2.0]]}], "infrared_active_frequencies_cm-1": [41, 62, 77, 80, 101, 112, 117, 123, 124, 138, 145, 154, 170, 177, 189, 193, 224, 238, 249, 267, 282, 305, 323, 341, 361, 365, 374, 386, 394, 397, 403, 477, 513], "permittivity_that_each_adds": [0.16, 0.02, 0.05, 0.1, 0.03, 0.08, 0.08, 0.03, 0.06, 0.1, 0.07, 0.07, 0.02, 0.0, 0.2, 0.07, 0.15, 0.07, 0.23, 0.05, 0.02, 0.01, 0.01, 0.11, 0.2, 0.01, 0.14, 0.16, 0.19, 0.09, 0.1, 0.0, 0.11], "other_optical_frequencies_cm-1": [], "highest_polar_longitudinal_frequency_cm-1": 543}, "structure": {"cell": {"a": 5.53, "b": 6.031, "c": 6.608, "alpha": 88.99, "beta": 88.49, "gamma": 63.61}, "sites": [["Ag", "1a", 0, 0, 0], ["Ag", "1a", 0.003, 0.5035, 0.7451], ["Ag", "1a", 0.4952, 0.5017, 0.249], ["Fe", "1a", 0.9907, 0.0208, 0.4945], ["F", "1a", 0.1893, 0.6534, 0.4885], ["F", "1a", 0.2036, 0.6107, 0.0086], ["F", "1a", 0.2179, 0.0035, 0.2579], ["F", "1a", 0.2178, 0.0691, 0.6812], ["F", "1a", 0.7247, 0.0382, 0.3136], ["F", "1a", 0.7915, 0.3921, 0.0033], ["F", "1a", 0.7941, 0.3898, 0.4868], ["F", "1a", 0.8051, 0.9677, 0.7354]], "relaxed_in": "r²SCAN+U (U = 2.5 eV on Fe)", "starting_structure": "a calculated one from the Alexandria database"}, "ground_state": {"method": "r²SCAN+U", "program": "dft", "energy_above_hull_meV_per_atom": 71, "magnetic_order": "antiferromagnetic", "kind_of_order_is_decided_in_this_method": false}, "notes_on_the_results": {"notes": ["In r²SCAN+U the gap is under 0.3 eV, so the crystal was relaxed again in PBEsol+U, with a U of 5 eV on Ag and 3.5 eV on Fe. These results are for that crystal, and the structure that is given is the one from which it began. The new cell is 4.3% larger, and its gap on the k-mesh is 0.87 eV.", "The k-mesh may be coarse for the vibrations. It wasn't refined further, since a small error in their forces would change the static permittivity by under 4%.", "The least direct gap is only 0.94 eV in PBEsol+U, whose gaps are usually too narrow, so the electronic permittivity and the figures that grow with it may be too large. In our tests r²SCAN's ε∞ was 7% above measurement in GaAs, but 29% in Cu₂O, whose band edge has d states.", "Of the 2.79 that the ions add to the mean permittivity, 0.23 comes from the vibration at 249 cm⁻¹ (kinetic energy 60% F and 34% Fe). The lowest vibration that adds 0.1 or more is at 41 cm⁻¹ (86% Ag), and adds 0.16. The polar vibrations' mean frequency, weighted by what each adds and taken over inverse squares, is 124 cm⁻¹.", "The lowest optical vibration's kinetic energy is 86% Ag, and the highest one's 62% F and 37% Fe.", "With so narrow a gap the electronic permittivity can be far off.", "The remaining notes are on the crystal's structure and ground state.", "The crystal's relaxation began in space group C222 with 12 atoms in the primitive cell, and didn't keep that symmetry.", "The magnetic order is undecided, since the lowest states are too close to rank with confidence.", "The crystal has moments on Ag, which has no U, and in our tests on such compounds so narrow a gap in r²SCAN+U was typically a seventh of HSE06's."]}, "run_times": {"this_property": ["PBEsol+U single point, 4 runs (24 atoms, spin-polarised): from 43 s to 59 s (both of those: 24 k-points) on 4 vCPUs (Intel Xeon), summing to 3.2 min.", "PBEsol+U single point, 2 runs (24 atoms, spin-polarised): 69 s (90 k-points) and 71 s (128 k-points) on 16 vCPUs (Intel Xeon).", "PBEsol+U search for the lowest filling of the orbitals, 2 runs (24 atoms, 8 k-points, spin-polarised, light settings): 38 s to 2.0 min each on 4 vCPUs (Intel Xeon).", "PBEsol+U relaxation (24 atoms, 60 k-points, spin-polarised, 8 steps): 2.6 min on 16 vCPUs (Intel Xeon).", "PBEsol+U single point with band energies, 2 runs (24 atoms, 90 k-points, spin-polarised): 87 s (bands at 45 k-points) and 2.3 min (bands at 188 k-points) on 16 vCPUs (Intel Xeon).", "PBEsol+U DFPT Γ-point phonons, permittivity and Born charges with their ground state (24 atoms, 60 k-points, further k-points of its own for the field's response, spin-polarised): 33 min on 16 vCPUs (Intel Xeon).", "Together these used 11 vCPU-hours."]}}